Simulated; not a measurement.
{"formula": "Cu2HgSnTe4", "space_group": "I-42m", "property": "point defect", "of": {"defect": "N on Te's site"}, "method": {"name": "HSE06 supercell at one k-point, with the atoms held where r²SCAN+rVV10 left them after a search in PBEsol, and corrected for its size", "program": "VASP 6.6.1, with our DFT code for the band gap and the permittivities, and pydefect 0.10.1 for the correction", "known_error": "Only two deep acceptors' levels were checked, which were 0.06 and 0.13 eV deeper than measured; those tests had no host whose gap r²SCAN closes."}, "notes": ["Charges from +1 to −1 were calculated, in a supercell of 48 atoms whose images lie 11.6 Å apart. There, at one mean-value k-point, away from Γ, VASP relaxed six defect structures with PBEsol, and then, with r²SCAN+rVV10, the best at each charge that the defect held. A relaxation stops, often at its first step in the second functional, once it is predicted to gain under 4 meV more in the first or 8 meV in the second, and that gain is counted. One that runs out of steps may have up to 50 meV left. The size correction (after Kumagai and Oba) uses a static permittivity of 13.0 to 14.7 by axis, from our DFT code's perturbation theory with r²SCAN. That functional gives this crystal next to no gap, so the permittivity is a rough one, from a coarse k-mesh that avoids the points of high symmetry, and with the response to a field in HSE06.", "A shallow level's depth isn't the hybrid's own, since the model takes its mass and permittivity from the study in r²SCAN.", "The remaining notes are on the crystal's structure and ground state.", "r²SCAN+rVV10 puts Cu's and Ag's filled d levels too high, so such a compound's gap is typically 0.6 to 1.1 eV too narrow, and can close."], "caution": "Some of these results are doubtful; see the notes after them.", "structure": {"cell": {"a": 6.22, "c": 12.295}, "sites": [["Cu", "4d", 0, 0.5, 0.25], ["Hg", "2a", 0, 0, 0], ["Sn", "2b", 0, 0, 0.5], ["Te", "8i", 0.2476, 0.2476, 0.3574]], "relaxed_in": "r²SCAN+rVV10", "starting_structure": "a calculated one from the Materials Project"}, "values": {"host_band_gap_eV": 0.39, "stable_charges": [0, -1], "transition_levels": [{"charges": "0/-1", "above_valence_band_eV": 0.02, "below_conduction_band_eV": 0.36, "kind": "shallow acceptor"}]}, "ground_state": {"method": "r²SCAN+rVV10", "program": "our DFT code", "energy_above_hull_meV_per_atom": 2, "magnetic_order": "none"}, "notes_on_the_results": {"notes": ["VASP then ran HSE06 on two of the defect's structures and on the perfect cell, with the atoms held. Those are the states that were stable in r²SCAN or might become so, and the hybrid hasn't tested any other charge. The valence-band top is the perfect cell's highest level, moved by r²SCAN's step from its k-point to the true top, and the gap of 0.4 eV is HSE06's by our DFT code. Spin–orbit coupling is left out, and may narrow that gap by up to a few tenths of an eV.", "As the Fermi level rises through the gap, the defect's charge goes from 0 to −1. (0/−1) is shallow: no deeper state of its hole was found, and a hydrogen-like model with a calculated band mass of 0.36 free-electron masses binds it by roughly 0.024 eV. No positive state was found to be stable in the gap.", "Counting from the valence-band top, the study from r²SCAN+rVV10's energies, in the same gap, has (0/−1) shallow, about 0.024 eV from the valence-band top by a hydrogen-like model.", "At a charge of −1, it has 2 Cu at 1.94 Å, 1 Sn at 2.09 Å and 1 Hg at 2.28 Å, where Te had 2 Cu at 2.57 Å, 1 Sn at 2.80 Å and 1 Hg at 2.83 Å, and 2 Cu atoms have moved 0.7 Å towards the defect's site.", "In HSE06 some of the charge is in a band at a charge of 0, so that state is left out.", "At a charge of −1, HSE06 leaves a force of 0.8 eV/Å, net of any in the perfect cell, on an atom, so that state might gain up to some tenths of an eV by relaxing.", "These further numbers aren't settled. A state at a charge of 0 isn't counted, since some of the charge is in a band. If it is counted, then by HSE06's own states, at 0 and −1, (0/−1) lies 0.00 eV inside the valence band. The energy of so spread a hole depends on the cell. At its one k-point, the perfect crystal's highest filled level lies 0.14 eV below the valence-band top, and the hole gains up to 0.09 eV by exchange with itself.", "With so narrow a gap in r²SCAN the bands are far from parabolic, so the band mass is rough, and so is a shallow level's depth. Only the nearest neighbours are listed, so longer bonds may be left out.", "In r²SCAN+rVV10 the crystal's bands meet or nearly do, so its step to the valence-band top is rough."]}, "run_times": {"this_property": ["Our DFT code, r²SCAN single point, 2 runs (8 atoms): 10 s (36 k-points) and 32 s (392 k-points) on 4 vCPUs (Intel Xeon).", "Our DFT code, r²SCAN single point with band energies, 2 runs (8 atoms, 200 k-points): 13 s (bands at 100 k-points) and 20 s (bands at 301 k-points) on 16 vCPUs (AMD EPYC).", "Our DFT code, r²SCAN single point with band energies, 2 runs (8 atoms): 13 s (75 k-points, bands at 4 k-points) and 23 s (200 k-points, bands at 7 k-points) on 4 vCPUs (Intel Xeon).", "Our DFT code, HSE06 single point with band energies, 2 runs (8 atoms, 75 k-points): 35 s (bands at 1 k-point) and 80 s (bands at 3 k-points) on 16 vCPUs (AMD EPYC).", "Our DFT code, HSE06 single point (8 atoms, 75 k-points): 46 s on 16 vCPUs (AMD EPYC).", "Our DFT code, r²SCAN DFPT permittivity and Born charges with their ground state, stopped by an error (8 atoms, 32 k-points): 17 s on 16 vCPUs (AMD EPYC).", "Our DFT code, HSE06 DFPT permittivity and Born charges with their ground state (8 atoms, 32 k-points): 32 min on 16 vCPUs (AMD EPYC).", "Our DFT code, r²SCAN DFPT Γ-point phonons with their ground state (8 atoms, 32 k-points): 43 min on 4 vCPUs (Intel Xeon).", "pydefect, finite-size charge corrections, 6 runs: 2 to 3 s each on 4 vCPUs (AMD EPYC), summing to 17 s.", "Its runs, timed or not, include those on the perfect crystal, and the semilocal search for the defect's structures."]}}